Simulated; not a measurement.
{"formula": "Sr2V(PO4)3", "space_group": "C2/c", "property": "orbital make-up of the electronic states", "method": {"name": "r²SCAN, with Löwdin's projections of the states", "program": "our DFT code", "known_error": "In our tests on 61 crystals, our DFT code and VASP agreed within 0.05 eV on a centre and 1 point on a share nine times in ten, but another choice of orbitals often changes a share by 10 to 60% of itself, and typically moves a centre by 0.1 eV, or by 0.3 for an early metal's d and 0.7 for a metal's p."}, "notes": ["Our DFT code projects the states on free atoms' orbitals, made orthogonal by Löwdin's method, and our own script averages over energy, so counts and shares are approximate.", "A shell's centre is the mean energy of the middle 80% of its filled states, over all its element's atoms, and its marks are the means around their 10% and 90% points. Its count includes its share of the bonds, so a formally empty shell has one too.", "What a shell has below the lowest energy that is counted, as in the 2s bands of N, O and F, is left out, so its count can be short.", "Energies are from the valence-band top, and states are counted down to −12 eV. A shell may have gaps between its marks, so its centre is a mean and needn't be a level. Weight in a distant band can pull a mark far out, and the centre too.", "The shares of the highest filled and the lowest empty state are means over any states that are degenerate with them. Those within 0.3 eV can differ, since a flatter band nearby can outweigh that state.", "The rest of the states lies in shells that aren't named, such as most elements' outer s, or in no orbital, as between the atoms. Most metals' empty p shells aren't projected on, so their neighbours' counts and shares take in part of that weight.", "The empty d shell of Sr is projected on for the shares, and not for the counts.", "The d shell of Sr is wide enough to take in part of the neighbours' states, so its weight in the filled states can be too high.", "The remaining notes are on the crystal's structure and ground state.", "The gap in r²SCAN is typically 20 to 30% too narrow, by our tests."], "structure": {"cell": {"a": 10.879, "b": 12.17, "c": 8.994, "beta": 127.13}, "sites": [["Sr", "8f", 0.1422, 0.2957, 0.1768], ["V", "4a", 0, 0, 0], ["P", "4e", 0, 0.7984, 0.25], ["P", "8f", 0.2413, 0.4401, 0.554], ["O", "8f", 0.0296, 0.1206, 0.9061], ["O", "8f", 0.1186, 0.0763, 0.2323], ["O", "8f", 0.1395, 0.2656, 0.8113], ["O", "8f", 0.143, 0.3364, 0.4808], ["O", "8f", 0.1622, 0.4548, 0.0303], ["O", "8f", 0.1801, 0.0626, 0.549]], "relaxed_in": "r²SCAN", "starting_structure": "a calculated one from the Alexandria database"}, "values": {"filled_shells": {"V 3d": {"electrons_per_atom": 2.9, "centre_eV": -4.43, "lower_mark_eV": -8.0, "upper_mark_eV": -1.1}, "P 3p": {"electrons_per_atom": 1.1, "centre_eV": -4.8, "lower_mark_eV": -7.1, "upper_mark_eV": -1.9}, "O 2p": {"electrons_per_atom": 5.0, "centre_eV": -2.79, "lower_mark_eV": -6.4, "upper_mark_eV": -0.4}}, "shares_within_0.3_eV_of_the_valence_band_top_percent": {"O 2p": 95, "V 3d": 1, "Sr 4d": 1, "P 3p": 1, "the rest": 2}, "shares_within_0.3_eV_of_the_conduction_band_bottom_percent": {"V 3d": 73, "O 2p": 22, "P 3p": 1, "Sr 4d": 1, "the rest": 3}, "shares_of_the_highest_filled_state_percent": {"O 2p": 96, "V 3d": 1, "Sr 4d": 1, "P 3p": 1, "the rest": 2}, "shares_of_the_lowest_empty_state_percent": {"V 3d": 79, "O 2p": 16, "P 3p": 2, "Sr 4d": 1, "the rest": 3}}, "ground_state": {"method": "r²SCAN", "program": "our DFT code", "energy_above_hull_meV_per_atom": 100, "magnetic_order": "none"}, "run_times": {"this_property": ["Our DFT code, r²SCAN single point with density of states, 2 runs (36 atoms, 4×4×4 k-mesh, 8×8×8 k-mesh for the density of states): 1.7 to 1.8 min each on 16 vCPUs (AMD EPYC).", "Of these, the runs added for the analysis of the shells (methods run: r²SCAN) used 28 vCPU-minutes.", "Of these, the runs added for the analysis of the band edges (methods run: r²SCAN) used 27 vCPU-minutes.", "A calculation may also rest on runs that weren't added for it."]}}